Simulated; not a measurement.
{"molecule": "SFCl", "what": "The cross section and rate for the ionisation of chlorofluorosulfur by electrons, with its polarisability, in the gas", "formula": "ClFS", "about": "Each species is calculated as one molecule in vacuum, in its lowest form found. Molecules are chosen to fill series, and some have never been made.", "series": ["The ions of MFCl, in the gas", "The ions of SFX, in the gas", "The ions of SFₙCl, in the gas", "The ions of SF₂₋ₙClₙ, in the gas"], "method": {"structure": "The lowest form found of the neutral, a singlet, from starts that the learned potential OrbMol-v2 proposed. It was relaxed in ωB97X-D3(BJ), in PySCF.", "cross_section": "The binary-encounter-Bethe (BEB) model of Kim and Rudd (Phys. Rev. A 50, 3954), a formula with no fitted constant, on the binding and kinetic energies of Hartree–Fock orbitals from PySCF 2.15.1. Those are in def2-TZVP. The level with the largest share (94%) of the orbital that ωB97X-D3(BJ)'s ion lacks is moved to ωB97M-V's vertical ionisation energy, as is any that lies above that, and the others keep Hartree–Fock's energies, which are often too deep. The rates depend strongly on those levels, so they're rougher than the peak. It's the total over all the ions that a collision gives, but leaves out excitation followed by autoionisation. Orbitals of like energies are listed together. Atoms beyond Ne have that basis uncontracted, and SBKJC core potentials, after Huo and Kim (Chem. Phys. Lett. 319, 576). Ionisation from those cores is left out.", "on_G₀W₀'s_levels": "The same sum, on ωB97X-D3(BJ)'s orbitals in that basis, with their binding energies from PySCF's G₀W₀ (density-fitted, by analytic continuation), and with no level moved. Each estimates a band of the photoelectron spectrum, without spin–orbit coupling, though beyond about 20 eV a real band often breaks up into satellites. Levels that DFT puts deeper than 40 eV only keep DFT's energies, and are marked so. A level's make-up is Löwdin's, in the free atoms' orbitals.", "dipole_and_polarisability": "ωB97M-V without its VV10 term, in PySCF, with all electrons in x2c-TZVPPall and diffuse functions. The polarisability is the electronic part alone, from the dipole in small static fields."}, "checks_against_measurements": ["On 13 measured peak cross sections of main-group molecules (etchants, CO2 and halides of Si, Ga, Ge and Sn), BEB on Hartree–Fock's levels is off by a mean of 1.54 Å² (20.6%), and it misses the limits that were set beforehand (20% in values, 50% in their differences, and 85% of those with the right sign). Its mean signed error is -9.8%, and its largest is 3.71 Å². Its differences between related molecules are 38% off, and 10 of the 11 that are clearly not zero have the right sign. On those 13, BEB on G₀W₀'s levels is off by 22.7%, and misses the limits too. On 7 more (alcohols, oxides of nitrogen and C2H2), which are too few to judge, the two are off by 12.5% and 20.6%, or 16.1% and 19.5% with a rough value for SiMe4.", "The rates, and the cross sections away from the peak, aren't checked.", "On 240 measured photoelectron bands up to 20 eV, of 50 small closed-shell molecules with no metal (matched in order), G₀W₀ is off by a mean of 0.24 eV (1.6%) and at most 1.0 eV, which passes the limit of 3% that was set beforehand. On 58 measured first bands of closed shells, many with heavy atoms, G₀W₀ is off by a mean of 0.15 eV (1.3%) and at most 0.5 eV, which passes the limit of 3% that was set beforehand. Radicals' aren't checked.", "On 16 measured polarisabilities (of hydrides, halides, three metallocenes and OsO4), ωB97M-V is off by a mean of 0.31 Å³ (3.6%), which passes the limit of 6% that was set beforehand, as do its trends. It had no case like this one, so this counts as unchecked."], "vertical_ionisation_energy_eV": {"ωB97M-V": 9.84, "PBE0-D3(BJ)": 9.73, "r²SCAN-D4": 9.56, "B2GP-PLYP-D3(BJ)": 9.78, "CCSD(T)": 9.87}, "Hartree–Fock_orbitals_[binding_eV,kinetic_eV,electrons]": [[10.3, 28.9, 2, "moved to the ionisation energy"], [13.6, 26.9, 2], [14.6, 25.7, 2], [14.7, 33.5, 2], [19.1, 56.3, 2], [19.6, 73.9, 4], [25.5, 34.4, 2], [31.9, 15.9, 2], [44.6, 98.8, 2], [716.7, 1013.4, 2]], "BEB_cross_section_Å²": {"10 eV": 0.0229, "12 eV": 0.322, "15 eV": 0.867, "20 eV": 2.26, "30 eV": 4.47, "50 eV": 6.44, "70 eV": 6.96, "100 eV": 6.88, "200 eV": 5.59, "500 eV": 3.34, "1000 eV": 2.04}, "its_peak": {"eV": 80, "Å²": 7.0}, "BEB_rate_coefficient_for_Maxwellian_electrons_m³_per_s": {"kT = 2 eV": {"value": 1.6e-16, "with_the_methods'_highest_and_lowest_ionisation_energies": [1.6e-16, 1.9e-16]}, "kT = 3 eV": {"value": 1.3e-15, "with_the_methods'_highest_and_lowest_ionisation_energies": [1.3e-15, 1.4e-15]}, "kT = 5 eV": {"value": 8.4e-15, "with_the_methods'_highest_and_lowest_ionisation_energies": [8.4e-15, 8.9e-15]}, "kT = 10 eV": {"value": 4.5e-14, "with_the_methods'_highest_and_lowest_ionisation_energies": [4.5e-14, 4.7e-14]}}, "on_G₀W₀'s_levels": {"G₀W₀_levels_[binding_eV,kinetic_eV,electrons,make-up]": [[9.9, 31.9, 2, "68% S 3p, 23% Cl 3p"], [13.0, 28.5, 2, "88% Cl 3p"], [13.6, 30.0, 2, "74% Cl 3p"], [14.0, 45.1, 2, "34% Cl 3p, 30% F 2p"], [17.0, 70.5, 2, "80% F 2p"], [17.1, 63.4, 2, "69% F 2p"], [17.8, 54.8, 2, "48% F 2p, 21% Cl 3p"], [22.7, 34.1, 2, "43% S 3s, 21% Cl 3s"], [27.5, 16.9, 2, "66% Cl 3s"], [38.3, 97.2, 2, "83% F 2s"], [674.9, 1012.9, 2, "100% F 1s", "DFT's"]], "BEB_cross_section_Å²": {"10 eV": 0.0146, "12 eV": 0.293, "15 eV": 0.97, "20 eV": 2.53, "30 eV": 4.95, "50 eV": 7.09, "70 eV": 7.63, "100 eV": 7.54, "200 eV": 6.11, "500 eV": 3.64, "1000 eV": 2.22}, "its_peak": {"eV": 78, "Å²": 7.67}, "BEB_rate_coefficient_for_Maxwellian_electrons_m³_per_s": {"kT = 2 eV": 1.6e-16, "kT = 3 eV": 1.4e-15, "kT = 5 eV": 9.2e-15, "kT = 10 eV": 5e-14}, "agreement": "Its first level, at 9.89 eV, is 1% above ωB97M-V's vertical ionisation energy. Its peak is 10% above that on Hartree–Fock's levels, and its rate at kT = 3 eV is 6% above theirs."}, "in_ωB97M-V": {"dipole_moment_D": 0.85, "mean_polarisability_Å³": 5.58}, "atoms_in_ωB97X-D3(BJ)_Å": "S 0.000 0.000 0.000; F -0.461 -0.255 1.518; Cl 1.656 -1.107 -0.076", "run_times": ["ωB97X-D3(BJ) relaxations of a neutral species, with its vibrations, and its single points in four functionals and with spin–orbit coupling, and its ions at that structure, its Hartree–Fock orbitals and its dipole in small fields, in PySCF (3 atoms): 101 s on 4 vCPUs (AMD EPYC).", "ωB97X-D3(BJ) single points of a neutral and its cation, with the neutral's Hartree–Fock orbitals and G0W0 levels, in PySCF (3 atoms): 25 s on 4 vCPUs (AMD EPYC)."]}